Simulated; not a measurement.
{"formula": "MnIO2", "space_group": "R-3m", "property": "magnetic ground state among collinear orders", "method": {"name": "r²SCAN+U (U = 1.7 eV on Mn)", "program": "dft", "known_error": "On oxides and halides with a U in our tests, it told rightly whether a magnet has a net moment or is an antiferromagnet in 158 of 184, missed measured ordered moments by 0.3 μB on average, and gave an order to 10 of 11 that really have none. Its competing phases and elements may have used any of our builds. Put on one zero, their energies agreed within 0.13 meV per atom in nine of ten, but about one magnetic run in fifty ended in another state."}, "notes": ["The moments are spins alone, and a site's is that within a sphere whose radius is about 0.4 of its atom's shortest bond.", "The values with spin–orbit coupling rest on a further run, with no atom moved and the spins started along c. All the others leave it out."], "caution": "Some of these results are doubtful; see the notes after them.", "structure": {"cell": {"a": 3.365, "c": 18.75}, "sites": [["Mn", "3a", 0, 0, 0], ["I", "3b", 0, 0, 0.5], ["O", "6c", 0, 0, 0.3868]], "relaxed_in": "r²SCAN+U (U = 1.7 eV on Mn)", "starting_structure": "a calculated one from the Alexandria database"}, "values": {"magnetic_order": "antiferromagnetic", "kind_of_order_is_decided_in_this_method": true, "net_moment_μB_per_formula_unit": 0.0, "site_moments_μB": {"Mn": [4.13, -4.13], "O": [0.06, -0.06]}, "with_spin_orbit": {"sizes_of_spin_moments_μB": {"Mn": 4.12}}, "without_it_on_the_same_k_points": {"sizes_of_spin_moments_μB": {"Mn": 4.13}}, "list_of_orders": [{"order": "the ground state's order (spins opposed in none of the Mn–Mn pairs at 3.37 Å, none at 5.83 Å and all at 6.54 Å)", "energy_meV_per_magnetic_atom": -13.7}, {"order": "parallel spins", "energy_meV_per_magnetic_atom": 0}, {"order": "spins opposed in 1/3 of the Mn–Mn pairs at 3.37 Å, 2/3 at 5.83 Å and 1/6 at 6.54 Å", "energy_meV_per_magnetic_atom": 15.2}, {"order": "spins opposed in 2/3 of the Mn–Mn pairs at 3.37 Å, 2/3 at 5.83 Å and 1/3 at 6.54 Å", "energy_meV_per_magnetic_atom": 35}]}, "ground_state": {"method": "r²SCAN+U", "program": "dft", "energy_above_hull_meV_per_atom": 319}, "notes_on_the_results": {"notes": ["By their coarse meshes of k-points, the list's energies can be several meV off.", "Spins are parallel out to 5.83 Å, and opposed in all of the Mn–Mn pairs at 6.54 Å and in none at 6.73 Å. The spins form alternating (001) layers, 6.2 Å apart.", "This is the lowest state found from seven collinear starts. The list's distances and energies, per Mn, are from rougher runs with fewer k-points, on the structure relaxed from parallel spins. With the two compared states relaxed and with the full k-points, this state lies 12.8 meV per Mn below parallel spins. The list leaves out further states, from +36 up.", "The electrons with a U may settle in several states, and this is the lowest that a search found in this cell.", "The crystal comes out as a metal with its U, which suits insulators: a U favours moments, and an order of charges or orbitals that would open a gap can be missed."]}}